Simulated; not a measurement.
{"formula": "UB4O8", "space_group": "C2/c", "property": "infrared spectrum", "method": {"name": "r²SCAN+U (U = 1 eV on uranium), from the harmonic vibrations at Γ and the Born charges, with those charges from Berry phases, and with the electronic permittivity in HSE06", "program": "dft", "known_error": "In our tests of r²SCAN on 200 measured infrared and Raman lines of 41 crystals, half of the frequencies were within 1.6% and nine in ten within 7%, soft ones worst, but no intensity was compared with a measurement; none of those tests was on a magnet."}, "notes": ["In our tests HSE06's electronic permittivity was 5% below the measured one in MnO, and 7 to 25% below PBEsol+U's in four oxides.", "By symmetry, the optical modes are 19Ag + 20Bg, seen in Raman spectra alone; and 18Au + 18Bu, seen in infrared spectra alone.", "Only a few kinds of bond are examined in naming a mode's motion, so it may also stretch others.", "The lines are at their harmonic, transverse frequencies. Stability away from Γ wasn't calculated. Intensities are areas, averaged over directions and for a mole of the formula as it's written. A relative one has the largest as 100, and is null where symmetry forbids the line. Brackets give the direction of the field that is absorbed. Only the main shares of the kinetic energy are given.", "The values leave out spin–orbit coupling.", "The remaining notes are on the crystal's structure and ground state.", "The ground state's moments on uranium are the spins alone, without the orbital moments that spin–orbit coupling brings. The real moments on uranium, and their order, may be quite different, or they may vanish.", "In our tests on UO₂, CeO₂ and CeF₃, the gap in r²SCAN+U was about 1 to 3 eV too narrow (against the measured gaps in Chen and Kaltsoyannis, J. Phys. Chem. C 126, 11426, 2022; Lukens et al., Chemical Science, 2023; and Itoh et al., Journal of Luminescence, 2009).", "r²SCAN+U can choose the wrong magnetic order, or give one to a crystal that really has none."], "caution": "The crystal's structure or ground state is in some doubt; see the notes after the results.", "values": {"infrared_active_lines": 36, "strongest_line_cm-1": 910, "its_intensity_km_per_mol": 2987, "total_intensity_km_per_mol": 14705, "highest_polar_longitudinal_frequency_cm-1": 1279, "lines": [{"frequency_cm-1": 89, "symmetry": "Ag", "relative_intensity": null, "raman_active": true, "kinetic_energy": "U 98%"}, {"frequency_cm-1": 100, "symmetry": "Bg", "relative_intensity": null, "raman_active": true, "kinetic_energy": "U 94%"}, {"frequency_cm-1": 138, "symmetry": "Bu (⊥ b)", "relative_intensity": 12, "raman_active": false, "kinetic_energy": "O 44%, U 41%"}, {"frequency_cm-1": 145, "symmetry": "Au (∥ b)", "relative_intensity": 6, "raman_active": false, "kinetic_energy": "O 45%, U 39%, B 15%"}, {"frequency_cm-1": 151, "symmetry": "Bg", "relative_intensity": null, "raman_active": true, "kinetic_energy": "U 77%, O 19%"}, {"frequency_cm-1": 197, "symmetry": "Bg", "relative_intensity": null, "raman_active": true, "kinetic_energy": "O 82%"}, {"frequency_cm-1": 206, "symmetry": "Bu (⊥ b)", "relative_intensity": 10, "raman_active": false, "kinetic_energy": "O 55%, U 36%"}, {"frequency_cm-1": 213, "symmetry": "Ag", "relative_intensity": null, "raman_active": true, "kinetic_energy": "O 83%, B 16%"}, {"frequency_cm-1": 221, "symmetry": "Bg", "relative_intensity": null, "raman_active": true, "kinetic_energy": "O 77%"}, {"frequency_cm-1": 226, "symmetry": "Au (∥ b)", "relative_intensity": 0, "raman_active": false, "kinetic_energy": "O 96%"}, {"frequency_cm-1": 237, "symmetry": "Ag", "relative_intensity": null, "raman_active": true, "kinetic_energy": "O 81%, B 19%"}, {"frequency_cm-1": 249, "symmetry": "Bu (⊥ b)", "relative_intensity": 5, "raman_active": false, "kinetic_energy": "O 88%"}, {"frequency_cm-1": 308, "symmetry": "Bg", "relative_intensity": null, "raman_active": true, "kinetic_energy": "O 83%"}, {"frequency_cm-1": 322, "symmetry": "Ag", "relative_intensity": null, "raman_active": true, "kinetic_energy": "O 94%"}, {"frequency_cm-1": 331, "symmetry": "Au (∥ b)", "relative_intensity": 3, "raman_active": false, "kinetic_energy": "O 95%"}, {"frequency_cm-1": 338, "symmetry": "Bg", "relative_intensity": null, "raman_active": true, "kinetic_energy": "O 87%"}, {"frequency_cm-1": 357, "symmetry": "Bu (⊥ b)", "relative_intensity": 2, "raman_active": false, "kinetic_energy": "O 98%"}, {"frequency_cm-1": 372, "symmetry": "Ag", "relative_intensity": null, "raman_active": true, "kinetic_energy": "O 87%"}, {"frequency_cm-1": 377, "symmetry": "Au (∥ b)", "relative_intensity": 0, "raman_active": false, "kinetic_energy": "O 85%"}, {"frequency_cm-1": 397, "symmetry": "Bu (⊥ b)", "relative_intensity": 13, "raman_active": false, "kinetic_energy": "O 96%"}, {"frequency_cm-1": 402, "symmetry": "Ag", "relative_intensity": null, "raman_active": true, "kinetic_energy": "O 92%"}, {"frequency_cm-1": 412, "symmetry": "Au (∥ b)", "relative_intensity": 0, "raman_active": false, "kinetic_energy": "O 90%"}, {"frequency_cm-1": 413, "symmetry": "Bg", "relative_intensity": null, "raman_active": true, "kinetic_energy": "O 88%"}, {"frequency_cm-1": 417, "symmetry": "Bu (⊥ b)", "relative_intensity": 4, "raman_active": false, "kinetic_energy": "O 91%"}, {"frequency_cm-1": 423, "symmetry": "Ag", "relative_intensity": null, "raman_active": true, "kinetic_energy": "O 86%"}, {"frequency_cm-1": 467, "symmetry": "Au (∥ b)", "relative_intensity": 2, "raman_active": false, "kinetic_energy": "O 94%"}, {"frequency_cm-1": 477, "symmetry": "Bg", "relative_intensity": null, "raman_active": true, "kinetic_energy": "O 77%, B 23%"}, {"frequency_cm-1": 489, "symmetry": "Bu (⊥ b)", "relative_intensity": 0, "raman_active": false, "kinetic_energy": "O 92%"}, {"frequency_cm-1": 530, "symmetry": "Au (∥ b)", "relative_intensity": 6, "raman_active": false, "kinetic_energy": "O 79%, B 21%"}, {"frequency_cm-1": 533, "symmetry": "Ag", "relative_intensity": null, "raman_active": true, "kinetic_energy": "O 89%"}, {"frequency_cm-1": 539, "symmetry": "Ag", "relative_intensity": null, "raman_active": true, "kinetic_energy": "O 80%, B 20%"}, {"frequency_cm-1": 541, "symmetry": "Bg", "relative_intensity": null, "raman_active": true, "kinetic_energy": "O 94%"}, {"frequency_cm-1": 553, "symmetry": "Au (∥ b)", "relative_intensity": 3, "raman_active": false, "kinetic_energy": "O 75%, B 24%"}, {"frequency_cm-1": 569, "symmetry": "Bg", "relative_intensity": null, "raman_active": true, "kinetic_energy": "O 73%, B 27%"}, {"frequency_cm-1": 586, "symmetry": "Bg", "relative_intensity": null, "raman_active": true, "kinetic_energy": "O 82%, B 17%"}, {"frequency_cm-1": 611, "symmetry": "Au (∥ b)", "relative_intensity": 3, "raman_active": false, "kinetic_energy": "O 85%"}, {"frequency_cm-1": 641, "symmetry": "Bu (⊥ b)", "relative_intensity": 1, "raman_active": false, "kinetic_energy": "O 80%, B 20%"}, {"frequency_cm-1": 654, "symmetry": "Bu (⊥ b)", "relative_intensity": 0, "raman_active": false, "kinetic_energy": "O 65%, B 35%"}, {"frequency_cm-1": 655, "symmetry": "Ag", "relative_intensity": null, "raman_active": true, "kinetic_energy": "O 62%, B 38%"}, {"frequency_cm-1": 693, "symmetry": "Ag", "relative_intensity": null, "raman_active": true, "kinetic_energy": "O 79%, B 21%"}, {"frequency_cm-1": 698, "symmetry": "Bu (⊥ b)", "relative_intensity": 32, "raman_active": false, "kinetic_energy": "O 50%, B 50%"}, {"frequency_cm-1": 711, "symmetry": "Bg", "relative_intensity": null, "raman_active": true, "kinetic_energy": "B 57%, O 43%"}, {"frequency_cm-1": 738, "symmetry": "Au (∥ b)", "relative_intensity": 0, "raman_active": false, "kinetic_energy": "B 60%, O 40%"}, {"frequency_cm-1": 741, "symmetry": "Ag", "relative_intensity": null, "raman_active": true, "kinetic_energy": "B 63%, O 37%"}, {"frequency_cm-1": 747, "symmetry": "Au (∥ b)", "relative_intensity": 4, "raman_active": false, "kinetic_energy": "O 69%, B 31%"}, {"frequency_cm-1": 779, "symmetry": "Bu (⊥ b)", "relative_intensity": 31, "raman_active": false, "kinetic_energy": "O 62%, B 38%", "motion": "stretches B–O"}, {"frequency_cm-1": 789, "symmetry": "Ag", "relative_intensity": null, "raman_active": true, "kinetic_energy": "O 51%, B 49%", "motion": "stretches B–O"}, {"frequency_cm-1": 811, "symmetry": "Bu (⊥ b)", "relative_intensity": 0, "raman_active": false, "kinetic_energy": "O 95%", "motion": "stretches B–O"}, {"frequency_cm-1": 813, "symmetry": "Au (∥ b)", "relative_intensity": 50, "raman_active": false, "kinetic_energy": "B 59%, O 41%", "motion": "stretches B–O"}, {"frequency_cm-1": 817, "symmetry": "Bg", "relative_intensity": null, "raman_active": true, "kinetic_energy": "O 82%, B 18%", "motion": "stretches B–O"}, {"frequency_cm-1": 829, "symmetry": "Bg", "relative_intensity": null, "raman_active": true, "kinetic_energy": "O 70%, B 30%", "motion": "stretches B–O"}, {"frequency_cm-1": 847, "symmetry": "Au (∥ b)", "relative_intensity": 0, "raman_active": false, "kinetic_energy": "O 78%, B 22%"}, {"frequency_cm-1": 878, "symmetry": "Ag", "relative_intensity": null, "raman_active": true, "kinetic_energy": "O 81%, B 19%", "motion": "stretches B–O"}, {"frequency_cm-1": 899, "symmetry": "Bg", "relative_intensity": null, "raman_active": true, "kinetic_energy": "O 62%, B 38%", "motion": "stretches B–O"}, {"frequency_cm-1": 908, "symmetry": "Au (∥ b)", "relative_intensity": 0, "raman_active": false, "kinetic_energy": "O 67%, B 33%", "motion": "stretches B–O"}, {"frequency_cm-1": 910, "symmetry": "Bu (⊥ b)", "relative_intensity": 100, "raman_active": false, "kinetic_energy": "B 70%, O 30%", "motion": "stretches B–O"}, {"frequency_cm-1": 952, "symmetry": "Bg", "relative_intensity": null, "raman_active": true, "kinetic_energy": "B 50%, O 50%", "motion": "stretches B–O"}, {"frequency_cm-1": 955, "symmetry": "Bu (⊥ b)", "relative_intensity": 8, "raman_active": false, "kinetic_energy": "B 86%", "motion": "stretches B–O"}, {"frequency_cm-1": 971, "symmetry": "Ag", "relative_intensity": null, "raman_active": true, "kinetic_energy": "B 79%, O 21%", "motion": "stretches B–O"}, {"frequency_cm-1": 975, "symmetry": "Au (∥ b)", "relative_intensity": 14, "raman_active": false, "kinetic_energy": "B 74%, O 26%", "motion": "stretches B–O"}, {"frequency_cm-1": 984, "symmetry": "Ag", "relative_intensity": null, "raman_active": true, "kinetic_energy": "O 64%, B 36%", "motion": "stretches B–O"}, {"frequency_cm-1": 1000, "symmetry": "Bg", "relative_intensity": null, "raman_active": true, "kinetic_energy": "B 66%, O 34%", "motion": "stretches B–O"}, {"frequency_cm-1": 1005, "symmetry": "Bu (⊥ b)", "relative_intensity": 52, "raman_active": false, "kinetic_energy": "B 52%, O 48%", "motion": "stretches B–O"}, {"frequency_cm-1": 1009, "symmetry": "Ag", "relative_intensity": null, "raman_active": true, "kinetic_energy": "B 54%, O 46%", "motion": "stretches B–O"}, {"frequency_cm-1": 1039, "symmetry": "Ag", "relative_intensity": null, "raman_active": true, "kinetic_energy": "B 70%, O 30%", "motion": "stretches B–O"}, {"frequency_cm-1": 1039, "symmetry": "Bu (⊥ b)", "relative_intensity": 19, "raman_active": false, "kinetic_energy": "O 83%, B 17%", "motion": "stretches B–O"}, {"frequency_cm-1": 1040, "symmetry": "Au (∥ b)", "relative_intensity": 36, "raman_active": false, "kinetic_energy": "B 86%", "motion": "stretches B–O"}, {"frequency_cm-1": 1063, "symmetry": "Bg", "relative_intensity": null, "raman_active": true, "kinetic_energy": "B 86%", "motion": "stretches B–O"}, {"frequency_cm-1": 1076, "symmetry": "Bu (⊥ b)", "relative_intensity": 11, "raman_active": false, "kinetic_energy": "B 88%", "motion": "stretches B–O"}, {"frequency_cm-1": 1112, "symmetry": "Bu (⊥ b)", "relative_intensity": 49, "raman_active": false, "kinetic_energy": "B 64%, O 36%", "motion": "stretches B–O"}, {"frequency_cm-1": 1114, "symmetry": "Bg", "relative_intensity": null, "raman_active": true, "kinetic_energy": "B 56%, O 44%", "motion": "stretches B–O"}, {"frequency_cm-1": 1123, "symmetry": "Au (∥ b)", "relative_intensity": 3, "raman_active": false, "kinetic_energy": "B 56%, O 44%", "motion": "stretches B–O"}, {"frequency_cm-1": 1179, "symmetry": "Ag", "relative_intensity": null, "raman_active": true, "kinetic_energy": "B 65%, O 35%", "motion": "stretches B–O"}, {"frequency_cm-1": 1187, "symmetry": "Bg", "relative_intensity": null, "raman_active": true, "kinetic_energy": "B 63%, O 37%", "motion": "stretches B–O"}, {"frequency_cm-1": 1188, "symmetry": "Au (∥ b)", "relative_intensity": 12, "raman_active": false, "kinetic_energy": "B 54%, O 46%", "motion": "stretches B–O"}]}, "structure": {"cell": {"a": 15.898, "b": 4.222, "c": 7.264, "beta": 114.11}, "sites": [["U", "4e", 0, 0.1632, 0.25], ["B", "8f", 0.1402, 0.3129, 0.9959], ["B", "8f", 0.1951, 0.1963, 0.7047], ["O", "8f", 0.0519, 0.231, 0.9967], ["O", "8f", 0.132, 0.1953, 0.8015], ["O", "8f", 0.1547, 0.3493, 0.5109], ["O", "8f", 0.2164, 0.1455, 0.1691]], "relaxed_in": "r²SCAN+U (U = 1 eV on uranium)", "starting_structure": "a calculated one from the Materials Project"}, "ground_state": {"method": "r²SCAN+U", "program": "dft", "energy_above_hull_meV_per_atom": 0, "magnetic_order": "ferromagnetic", "kind_of_order_is_decided_in_this_method": false}, "notes_on_the_results": {"notes": ["The Born charges, as means over directions and each element's atoms, are 5.45 for U, 2.65 for B and −2.01 for O. A line's dipole needn't follow from the mean Born charges, since their principal values run from 4.74 to 6.78 for U and from −3.18 to −1.00 for O.", "The remaining notes are on the crystal's structure and ground state.", "The magnetic order is undecided, since the lowest states are too close to rank with confidence.", "The gap depends on the order: in r²SCAN+U and on the same k-points, another state, with opposed spins and no net moment, has a gap that is 0.46 eV wider."]}, "run_times": {"this_property": ["r²SCAN+U finite-difference Γ-point phonons with their ground state (26 atoms, 120 k-points, spin-polarised): 40 min on 16 vCPUs (Intel Xeon).", "r²SCAN+U single point with Berry-phase polarisation, 40 runs (26 atoms, 405 k-points, spin-polarised): 1.7 to 12 min each on 16 vCPUs, summing to 4.9 h.", "HSE06 single point (26 atoms, 45 k-points, spin-polarised): 5.1 min on 16 vCPUs (Intel Xeon).", "HSE06 DFPT permittivity and Born charges with their ground state (26 atoms, 45 k-points, spin-polarised): 40 min on 32 vCPUs (Intel Xeon).", "Together these used 112 vCPU-hours."]}}